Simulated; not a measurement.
{"formula": "ScZr2Au6", "space_group": "C2/m", "property": "optical response and colour of a metal", "method": {"name": "r²SCAN", "program": "dft", "known_error": "In our tests on 21 metals, its reflectance near 633 nm missed the measured one by 4 percentage points in the median, but by 19 to 28 in copper, TiN and AuAl₂, and in an earlier test by 38 in VN."}, "notes": ["The spectrum is that of independent particles, without local fields or spin–orbit coupling. The free electrons' damping isn't calculated, but taken as 0.1 eV. The transitions between bands are smeared by 0.1 eV, and their lifetimes, which would smooth peaks and dips, are left out.", "A reflectance is a flat surface's at normal incidence, and the colour is that of its mirror reflection in daylight. They and ε are means over polarisations. The film is free-standing and has that mean ε, and the sunlight is AM1.5G. The sphere is far smaller than the wavelength, and a value for a range is a mean over photon energy.", "r²SCAN puts the filled d bands of Au too high, so any transitions from them begin too low, in a true metal by some tenths of an eV.", "The lowest plasmon is taken as the first energy at which ε₁ rises through zero with an ε₂ under 2, or under 5 if that zero is sharp. The strongest peak of energy loss can lie far higher. Over 8 eV ε₁ often grazes zero, so the plasmon can be many eV wide, and another zero could have counted. Its energy hasn't been tested against measurement."], "values": {"unscreened_plasma_energy_of_free_electrons_eV": 3.35, "least_unscreened_plasma_energy_over_polarisations_eV": 3.02, "polarisation_of_plasmon_and_onset": "in the direction in which the crystal conducts best", "lowest_plasmon_eV": 11.65, "interband_onset_eV": null, "reflectance_percent": {"450 nm": 47, "550 nm": 51, "633 nm": 51, "650 nm": 51}, "permittivity_at_633_nm": {"ε1": 5.9, "ε2": 21}, "interband_ε2": {"0.5 eV": 46, "0.75 eV": 33, "1 eV": 23, "1.25 eV": 20, "1.5 eV": 19, "2 eV": 20, "3 eV": 12, "5 eV": 14}, "colour_CIELAB": {"L*": 76, "a*": -1, "b*": 4, "C*": 4}, "sunlight_absorbed_by_an_opaque_piece_percent": 48, "daylight_through_a_10_nm_film_percent": 23, "width_of_hyperbolic_range_eV": 0.0, "absorption_of_a_small_sphere_in_water_um2_per_um3": {"400 to 700 nm": 14, "700 to 1350 nm": 5.7}, "mean_interband_ε2_from_800_to_2500_nm": 27}, "structure": {"cell": {"a": 5.006, "b": 15.526, "c": 5.009, "beta": 119.64}, "sites": [["Sc", "2a", 0, 0, 0], ["Zr", "4h", 0, 0.1642, 0.5], ["Au", "4i", 0.3311, 0, 0.6685], ["Au", "8j", 0.1693, 0.3353, 0.8353]], "relaxed_in": "r²SCAN", "starting_structure": "a calculated one from the Alexandria database"}, "ground_state": {"method": "r²SCAN", "program": "dft", "energy_above_hull_meV_per_atom": 47, "magnetic_order": "none"}, "notes_on_the_results": {"notes": ["The free electrons' plasma energy is 3.35 eV (3.9 at 7° from a, 3.1 along b and 3.0 nearly perpendicular to the ab plane). The plasmon is given for light polarised in the direction in which the crystal conducts best. That polarisation's ε₁ first rises through zero at 1.01 eV, but with an ε₂ of 18 that is too damped to count as a plasmon. The lowest zero that is sharp, or has little loss, is the plasmon at 11.65 eV.", "Up to 8 eV, the mean ε₂ of the transitions between bands has a local peak of 15 at 5.4 eV. For light polarised in the direction in which the crystal conducts best, the ε₂ of the transitions between bands is already over 1 at 0.3 eV, the lowest energy that is looked at, so no onset is given. A clear window, in which it stays under 1 just above the plasmon, is looked for only where the plasmon lies under 5 eV.", "At 633 nm, depending on the polarisation, the reflectance runs from 48 to 52%, a contrast of 4 points.", "The absorption of a small sphere of it in water has no strong, clear peak between 0.5 and 5 eV, but rises to 31 μm² per μm³ by 5 eV. The sphere's plasmon needs ε₁ near −3.5 and a small ε₂.", "From 2.50 eV to 3.10 eV, ε₁ is negative for one polarisation and positive for another, and that is the widest of several such stretches. But to count as hyperbolic it has to be larger in size than ε₂ in both, and no such range is 0.05 eV wide. Within that stretch it comes nearest at 2.68 eV, where ε is −1.1 + 16i at 52° from c and 2.2 + 16i at 22° from a."]}, "run_times": {"this_property": ["r²SCAN single point with independent-particle optics (9 atoms, 375 k-points, 141 bands, k·p interpolation between the k-points): 2.4 min on 4 vCPUs (AMD EPYC)."]}}